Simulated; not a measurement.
{"formula": "Cs3Bi2I6Cl3", "space_group": "P-3m1", "property": "the gap in a hybrid made for molecules, with unscreened exchange at long range", "method": {"name": "a long-range corrected hybrid, starting from the crystal as relaxed in r²SCAN+rVV10", "program": "dft", "settings": {"hybrid": "LC-wPBE"}, "run_in": "LC-ωPBE", "as_run": ["The DFT code calculated the crystal as relaxed in r²SCAN+rVV10, with no atom moved, in LC-ωPBE, which has no exact exchange at short range and 100% at long range, on PBE."], "in_general": "CAM-B3LYP (Yanai et al., 2004) and LC-ωPBE (Vydrov and Scuseria, 2006) lack a crystal's screening. Spin–orbit coupling and zero-point motion are left out. Allowing for those, in our tests CAM-B3LYP's gaps were 1 to 3 eV too wide in semiconductors and main-group oxides, and LC-ωPBE's 4 to 5, reaching 5 and 7 with partly filled d shells. CAM-B3LYP was within about 1 eV in alkali halides and alkaline-earth fluorides. The DFT code gives the levels and the moments. Our own scripts find the band edges, taking levels between the k-mesh's points from a like hybrid of shorter range.", "caveats": ["Spin–orbit coupling, which is left out, may narrow this gap. In our tests on 266 insulators with bismuth, pooled over methods from PBE and r²SCAN to hybrids and G₀W₀, it took 0.45 eV off the gap in the median, and up to 1.7."]}, "notes": ["The DFT code calculated the crystal as relaxed in r²SCAN+rVV10, with no atom moved, in LC-ωPBE, which has no exact exchange at short range and 100% at long range, on PBE."], "structure": {"cell": {"a": 8.231, "c": 9.941}, "sites": [["Cs", "1a", 0, 0, 0], ["Cs", "2d", "1/3", "2/3", 0.3148], ["Bi", "2d", "1/3", "2/3", 0.8353], ["I", "6i", 0.163, 0.837, 0.67], ["Cl", "3e", 0.5, 0, 0]], "relaxed_in": "r²SCAN+rVV10", "starting_structure": "a calculated one, made by putting other elements into a structure from the Materials Project or the Crystallography Open Database and relaxing it with the learned potential PET-OMat"}, "values": {"band_gap_by_LC-ωPBE_in_eV": 6.89}, "notes_on_the_results": {"notes": ["Band gap (LC-ωPBE): 6.89 eV, indirect, from a point near k = (0.12, 0.08, 0) to Γ. At their nearest, the two edges' k-points lie 0.15 Å⁻¹ apart. The least direct gap is 6.91 eV, at Γ. Spin–orbit coupling, which is left out, may narrow this gap. In our tests on 266 insulators with bismuth, pooled over methods from PBE and r²SCAN to hybrids and G₀W₀, it took 0.45 eV off the gap in the median, and up to 1.7. r²SCAN+rVV10's own gap is 2.26 eV, and its least direct gap is 2.29 eV. Here k is in the reciprocal axes of the conventional cell."]}, "run_times": {"this_calculation": ["LC-ωPBE single point (14 atoms, 18 k-points): 79 s on 16 vCPUs (AMD EPYC).", "The DFT code, double-range-separated hybrid single point with band energies (14 atoms, 18 k-points, bands at 4 k-points): 2.1 min on 16 vCPUs (AMD EPYC).", "Together these used 55 vCPU-minutes."]}}